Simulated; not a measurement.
{"title": "Co-reactant's ligand exchange, on θ-TaN(0001), with a full layer of NH in the places of the next N: first TaCl₅ binds at N–H and loses Cl as HCl; and in this step NH₃ replaces the grafted group's Cl with NH₂, releasing HCl, helped by one NH₃ from the gas, which leaves bound to the hydrogen halide", "sort": "co-reactant's ligand exchange", "process": "Steps of this sort occur in a co-reactant's half-cycle of atomic layer deposition. These molecules and this surface are one of many combinations that were calculated for comparison, and need not be a working process.", "equation": "N–TaCl₄* + NH₃ + NH₃ → N–TaCl₃(NH₂)* + NH₃·HCl", "notation": "A star marks what is bound to the surface. The atoms before a grafted atom count the surface's hydrogens that its ligands have taken, and it may be bonded to more. Energies from the gas include the helping molecule's own adsorption.", "surface": "θ-TaN(0001), with a full layer of NH in the places of the next N, carrying the product of N–H* + TaCl₅ → N–TaCl₄* + HCl. Its Ta atom is bonded to one N of the face's own", "molecules": ["TaCl₅, tantalum pentachloride", "NH₃, ammonia"], "series": [{"series": "on several surfaces: first TaCl₅ binds at X–H and loses Cl as HCl; and in this step NH₃ replaces the grafted group's Cl with NH₂, releasing HCl, helped by one NH₃ from the gas, which leaves bound to the hydrogen halide", "what_changes": "the surface", "here": "θ-TaN(0001), with a full layer of NH in the places of the next N"}, {"series": "on θ-TaN(0001), with a full layer of NH in the places of the next N: first TaCl₅ binds at N–H and loses Cl as HCl; and in this step NH₃ replaces the grafted group's Cl with NH₂, releasing HCl, with or without a helper, whose own adsorption counts in energies from the gas", "what_changes": "the helping molecule", "here": "one NH₃ from the gas, which leaves bound to the hydrogen halide"}], "method": {"slab": "The slab was cut from the bulk crystal, with 7 atomic layers, and Ta outermost on both sides. The lowest 3 are held at the bulk's places. The cell has r²SCAN+rVV10's own lattice constants. θ-TaN has the structure of WC, and isn't the usual hexagonal phase, ε. Barrier films are mostly cubic or amorphous. The full, ordered layer is an idealised ending. For this record DFT relaxed all but the 36 held atoms of the slab's 112 (Ta₄₉N₄₈H₁₁Cl₄), in a periodic cell of 10.15 by 10.15 Å at 120° (0.89 nm²) that is 27.5 Å high.", "dft": "Plane-wave PAW DFT in our DFT code, with a cutoff of 510 eV (around which the plane waves fade out), a 3×3 mesh of k-points shifted from Γ by 0.5 and 0.5 of a step, Gaussian smearing of 0.2 eV and a dipole correction. Each gas is one molecule in a box, at the same cutoff. Structures were converged on r²SCAN+rVV10's own forces, to 0.03 eV/Å unless a doubt says otherwise, by our optimiser, in which a learned potential only chooses the next point. Each energy is then a single point with a search for lower electronic states, magnetic ones included. The values in rev-vdW-DF2 and RPBE are such single points on r²SCAN+rVV10's structures, and not those methods' own minima or saddles. RPBE has no dispersion term, so can put a state that dispersion binds, as it does a large adsorbed molecule, far too high.", "search": "Paths were searched with the potential PET-MAD (PET-MAD-S 1.6, learned from r²SCAN without spin), with D3(BJ) added. From 4 choices of reacting atoms it relaxed 362 poses with the bonds half made, tried to climb from 43 of them to saddles, and drove the bonds from 30 other starts, and found 23 paths, repeats included. A second learned potential made 147 further searches for saddles and relaxed 200 poses of the adsorbed gas. 6 of the lowest paths were then tried in DFT. The record gives one that runs downhill from the gas if there is one, and otherwise the lowest, preferring those without side reactions. Each saddle has a negative curvature in DFT, and was followed down on both sides. A lower path, or another reaction altogether, may exist. Any barrier between the gas and the path's start wasn't searched for in DFT.", "zero_point_terms": "They are harmonic, from the vibrations of 14 atoms at and around the reacting bonds, with all the others held. Each is for r²SCAN+rVV10's own states, and needn't suit a method whose value is between others.", "warnings": "The optimiser's points go through the program's interface for dynamics, which can warn of a trajectory's energy whenever the search jumps to an unrelated structure. A real change of electronic state at a given structure shows against its single point, and is then listed as a doubt."}, "known_errors": ["This sort of step missed our check against measurements. Against 4 measured apparent activation energies, of silanes with silica's OH and of water with Al–CH₃, with zero-point terms added, r²SCAN+rVV10 was off by 0.27 eV on average (31% of their mean size), and too low in 2. On the same structures the error was 0.26 eV (30%) in HSE06-D3(BJ), 0.28 eV (33%) in rev-vdW-DF2, 0.48 eV (56%) in RPBE. Of 5 differences over 0.3 eV between those cases, r²SCAN+rVV10 had the right sign in 3, and was off by 0.45 eV (55%) on average. One reference was measured in supercritical CO₂, and one is our slope through two measured rates. No barrier of a metal precursor, or on a nitride, was checked. As a rough test of energies, one molecule's ligand exchanges in r²SCAN+rVV10 released this share of a whole cycle's measured heat, which includes the film's condensation: 72% for Al₂O₃.", "In 97 random steps of this kind, searched with one potential, a second search with twice the tries found a path more than 0.1 eV lower, or one with no barrier, in 16, where barriers averaged 0.9 eV. Three slower ones hadn't ended, and neither search can find a mechanism that wasn't among its routes.", "On our structures, mostly of non-metals, VASP's single points repeated 133 of r²SCAN+rVV10's barriers to 0.008 eV on average (1% of their mean size), and 159 reaction energies to 0.012 eV (1%). A finer k-mesh moved such values by under 0.01 eV on average (under 1%), and by 0.17 eV at most.", "Energies are electronic ones, extrapolated to no smearing, with no zero-point, thermal or entropy terms and no spin–orbit coupling. They hold for this slab and coverage, and the slab's size wasn't varied for this case."], "doubts": ["Some of these results are doubtful; see the notes after them."], "reacting_bonds": {"site_and_mechanism": "at the grafted Ta, with NH₃ taking the proton", "bonds_to_form": ["Ta108–N113"], "bonds_to_break": ["N113–H114", "Ta108–Cl111"], "pairs_that_the_search_drew_together": ["H114–N117", "H114–Cl111"]}, "outcome": "Two saddles were found on the path. The path's largest rise is from the adsorbed complex to the products apart.", "values": [{"quantity": "barrier", "definition": "The energy of saddle 2 less that of the adsorbed complex. It's the path's largest rise from a minimum to a later saddle. The path itself starts 0.04 eV above the latter, and no barrier between those two was calculated.", "eV": {"r²SCAN+rVV10": 0.94, "rev-vdW-DF2": 0.84, "RPBE": 0.82}, "agreement": "The slab's 2 methods with dispersion span 0.10 eV, or 11% of r²SCAN+rVV10's value.", "zero_point_term_to_add_eV": {"r²SCAN+rVV10": -0.13}}, {"quantity": "saddle's energy from the gas", "definition": "The energy of saddle 2 less that of the reactants apart. It's negative where the saddle lies below the gas's level.", "eV": {"r²SCAN+rVV10": -0.15, "rev-vdW-DF2": -0.1, "RPBE": 0.6}, "agreement": "The slab's 2 methods with dispersion agree on the sign, and span 0.05 eV, or 33% of r²SCAN+rVV10's value. RPBE, without dispersion, has the opposite sign to r²SCAN+rVV10.", "zero_point_term_to_add_eV": {"r²SCAN+rVV10": 0.01}}, {"quantity": "reverse barrier", "definition": "The energy of saddle 2 less that of the path's end. It's the largest such rise on the way back from the path's end.", "eV": {"r²SCAN+rVV10": 0.92, "rev-vdW-DF2": 0.85, "RPBE": 0.53}, "agreement": "The slab's 2 methods with dispersion span 0.07 eV, or 8% of r²SCAN+rVV10's value.", "zero_point_term_to_add_eV": {"r²SCAN+rVV10": -0.16}}, {"quantity": "largest rise", "definition": "Each method's own largest rise from one state to a later one, between the reactants and the products, among the states that it calculated. In r²SCAN+rVV10 it's from the adsorbed complex to the products apart.", "eV": {"r²SCAN+rVV10": 1.39, "rev-vdW-DF2": 1.23, "RPBE": 0.84}, "agreement": "The slab's 2 methods with dispersion span 0.16 eV, or 12% of r²SCAN+rVV10's value.", "zero_point_term_to_add_eV": {"r²SCAN+rVV10": -0.12}}, {"quantity": "adsorption energy", "definition": "The energy of the adsorbed complex less that of the reactants apart. It's negative where the gas binds, before it reacts. Only places near the reacting sites were searched.", "eV": {"r²SCAN+rVV10": -1.09, "rev-vdW-DF2": -0.94, "RPBE": -0.22}, "agreement": "The slab's 2 methods with dispersion agree on the sign, and span 0.15 eV, or 14% of r²SCAN+rVV10's value. RPBE, without dispersion, has the same sign as r²SCAN+rVV10.", "zero_point_term_to_add_eV": {"r²SCAN+rVV10": 0.15}}, {"quantity": "reaction energy", "definition": "The energy of the products apart less that of the reactants apart. It's negative where the step releases energy. The surface after was relaxed from this path's end, and may not be in its lowest form.", "eV": {"r²SCAN+rVV10": 0.3, "rev-vdW-DF2": 0.28, "RPBE": 0.62}, "agreement": "The slab's 2 methods with dispersion agree on the sign, and span 0.02 eV, or 7% of r²SCAN+rVV10's value. RPBE, without dispersion, has the same sign as r²SCAN+rVV10.", "zero_point_term_to_add_eV": {"r²SCAN+rVV10": 0.03}}, {"quantity": "reaction energy to the lowest product found", "definition": "The same equation's energy, to the lowest product of a separate search over sites and conformers, which a learned potential proposed and DFT relaxed. No path to that product was calculated. This case's series take this value. Its route or site, before it relaxed: at the grafted Ta, with NH₃ taking the proton. In it Ta108 is bonded to N85, N113, Cl109, Cl112 and Cl110; N113 is bonded to H115, H116 and Ta108.", "eV": {"r²SCAN+rVV10": 0.18, "rev-vdW-DF2": 0.17, "RPBE": 0.3}, "agreement": "The slab's 2 methods with dispersion agree on the sign, and span 0.01 eV, or 6% of r²SCAN+rVV10's value. RPBE, without dispersion, has the same sign as r²SCAN+rVV10."}, {"quantity": "reaction energy before anything leaves", "definition": "The energy of the path's end less that of the reactants apart.", "eV": {"r²SCAN+rVV10": -1.07, "rev-vdW-DF2": -0.95, "RPBE": 0.07}, "agreement": "The slab's 2 methods with dispersion agree on the sign, and span 0.12 eV, or 11% of r²SCAN+rVV10's value. RPBE, without dispersion, has the opposite sign to r²SCAN+rVV10.", "zero_point_term_to_add_eV": {"r²SCAN+rVV10": 0.17}}, {"quantity": "desorption energy of what leaves", "definition": "The energy of the products apart less that of the path's end. It includes the surface's relaxation afterwards, and no barrier to it was searched for.", "eV": {"r²SCAN+rVV10": 1.37, "rev-vdW-DF2": 1.23, "RPBE": 0.55}, "agreement": "The slab's 2 methods with dispersion agree on the sign, and span 0.14 eV, or 10% of r²SCAN+rVV10's value. RPBE, without dispersion, has the same sign as r²SCAN+rVV10.", "zero_point_term_to_add_eV": {"r²SCAN+rVV10": -0.14}}], "rate_constants": {"about": "log₁₀ of rates in s⁻¹ over one saddle at one site, by harmonic transition-state theory. Each takes its method's energies, and r²SCAN+rVV10's quantum vibrations of the atoms that the zero-point terms cover, with those under 50 cm⁻¹ raised to that. The spread is that of the methods with dispersion. It isn't the whole error, since tunnelling, other paths, anharmonic motion and the other atoms' entropy are left out. None is given where a barrier is too low for the theory, or from a molecule that the method binds by under 3kT. They haven't been checked against measurements, and aren't rates of growth or etching.", "tables": [{"of": "From the adsorbed complex over saddle 2. The molecule can desorb instead, so this doesn't rank gases by how readily they react. The products lie above this saddle, so the whole step can be far slower.", "rates": [{"celsius": 100, "log10_per_second": {"r²SCAN+rVV10": 2.0, "rev-vdW-DF2": 3.3, "RPBE": null}, "spread_in_decades": 1.3}, {"celsius": 200, "log10_per_second": {"r²SCAN+rVV10": 4.3, "rev-vdW-DF2": 5.3, "RPBE": null}, "spread_in_decades": 1.0}, {"celsius": 300, "log10_per_second": {"r²SCAN+rVV10": 5.8, "rev-vdW-DF2": 6.7, "RPBE": null}, "spread_in_decades": 0.9}, {"celsius": 400, "log10_per_second": {"r²SCAN+rVV10": 6.9, "rev-vdW-DF2": 7.6, "RPBE": null}, "spread_in_decades": 0.7}]}, {"of": "Backwards from the path's end over saddle 2. The molecule can desorb instead, so this doesn't rank gases by how readily they react.", "rates": [{"celsius": 100, "log10_per_second": {"r²SCAN+rVV10": 3.9, "rev-vdW-DF2": 4.7, "RPBE": 9.1}, "spread_in_decades": 0.8}, {"celsius": 200, "log10_per_second": {"r²SCAN+rVV10": 6.3, "rev-vdW-DF2": 6.9, "RPBE": 10.3}, "spread_in_decades": 0.6}, {"celsius": 300, "log10_per_second": {"r²SCAN+rVV10": 7.8, "rev-vdW-DF2": 8.4, "RPBE": 11.2}, "spread_in_decades": 0.6}, {"celsius": 400, "log10_per_second": {"r²SCAN+rVV10": 8.9, "rev-vdW-DF2": 9.4, "RPBE": 11.8}, "spread_in_decades": 0.5}]}]}, "notes": ["Where two minima follow each other on the path, the saddle between them wasn't located. They can differ in conformation or in bonding.", "In rev-vdW-DF2 the atoms' moments differ much from r²SCAN+rVV10's in the surface before the step, saddle 1, saddle 2, the path's end, the adsorbed complex and the surface after the step.", "In RPBE the atoms' moments differ much from r²SCAN+rVV10's in the surface before the step, saddle 1, saddle 2, the path's end, the adsorbed complex and the surface after the step."], "states": {"about": "All of these are r²SCAN+rVV10's, unless a key names another method. An atom's number is its place in the cell, and a bonded neighbour is any atom within about 1.3 times the sum of the covalent radii, which at a saddle can be a mere contact. Energies count from the surface before the step, with any arriving gas far away. An imaginary wavenumber is from DFT's curvature along a direction that the optimiser's model gave, so its size is a lower limit. Stiff vibrations are the harmonic ones above 1300 cm⁻¹, of the atoms around the reacting bonds alone. Atoms' moments are Hirshfeld's. Where a molecule has no bound empty level, its LUMO is a state of its box. A d band's centre is taken from 10 eV below the Fermi level to 5 eV above. The dipole is the whole cell's, and is positive where its positive end is on top.", "in_order": [{"state": "the surface before the step", "is": "a minimum", "lengths_Å": {"Ta108–Cl111": 2.38}, "bonded_neighbours_Å": {"Ta108": "N85 1.87, Cl109 2.36, Cl110 2.36, Cl112 2.37, Cl111 2.38", "Cl111": "Ta108 2.38"}, "bader_charges_e": {"Ta108": 2.53, "Cl111": -0.61}, "moments_muB": {"cell": -0.03, "Ta108": 0.0, "Cl111": 0.0}, "work_function_eV": 5.02, "d_band_centres_from_the_fermi_level_eV": {"Ta108": -0.03}, "dipole_e_Å": 0.11}, {"state": "the first arriving gas", "is": "a molecule of NH₃", "lengths_Å": {"N113–H114": 1.01}, "stiff_vibrations_per_cm": [1669, 1671, 3472, 3592, 3593], "bonded_neighbours_Å": {"N113": "H115 1.01, H114 1.01, H116 1.01", "H114": "N113 1.01"}, "bader_charges_e": {"N113": -1.05, "H114": 0.35}, "homo_lumo_gap_eV": {"r²SCAN+rVV10": 6.23}}, {"state": "the second arriving gas", "is": "a molecule of NH₃", "stiff_vibrations_per_cm": [1669, 1671, 3472, 3592, 3593], "bonded_neighbours_Å": {"N117": "H119 1.01, H118 1.01, H120 1.01"}, "bader_charges_e": {"N117": -1.05}, "homo_lumo_gap_eV": {"r²SCAN+rVV10": 6.23}}, {"state": "the adsorbed complex", "is": "a minimum off the path, the lowest that was found with the gas whole, which may lie at another site", "energy_eV": -1.09, "lengths_Å": {"N113–H114": 1.01, "H114–N117": 4.64, "N113–Ta108": 2.55, "N117–H89": 1.95}, "bonded_neighbours_Å": {"H89": "N88 1.03", "Ta108": "N85 1.88, N113 2.55, Cl110 2.40, Cl111 2.40, Cl112 2.41, Cl109 2.41", "N113": "H114 1.01, H116 1.01, H115 1.01, Ta108 2.55", "H114": "N113 1.01", "N117": "H119 1.01, H120 1.01, H118 1.01"}, "bader_charges_e": {"H89": 0.46, "Ta108": 2.57, "N113": -1.1, "H114": 0.39, "N117": -1.08, "sum over the atoms from the gas": 0.1}, "moments_muB": {"cell": 0.03, "H89": 0.0, "Ta108": 0.0, "N113": 0.0, "H114": 0.0, "N117": 0.0}, "work_function_eV": 3.34, "dipole_e_Å": 0.93}, {"state": "the path's start", "is": "a minimum", "energy_eV": -1.05, "lengths_Å": {"Ta108–N113": 2.55, "N113–H114": 1.01, "Ta108–Cl111": 2.41, "H114–N117": 5.16, "H114–Cl111": 2.71}}, {"state": "saddle 1", "is": "a saddle", "energy_eV": -0.22, "lengths_Å": {"Ta108–N113": 2.35, "N113–H114": 1.03, "Ta108–Cl111": 3.64, "H114–N117": 4.3, "H114–Cl111": 2.08}, "angles_deg": {"H114–N113–Ta108": 105, "Cl111–Ta108–N113": 56}, "imaginary_wavenumber_per_cm": 79, "bonded_neighbours_Å": {"Ta108": "N85 1.88, N113 2.35, Cl112 2.31, Cl109 2.37, Cl110 2.37", "Cl111": "none", "N113": "H116 1.01, H115 1.01, H114 1.03, Ta108 2.35", "H114": "N113 1.03", "N117": "H119 1.01, H120 1.01, H118 1.02"}, "bader_charges_e": {"Ta108": 2.5, "Cl111": -0.77, "N113": -1.18, "H114": 0.47, "N117": -1.1}, "moments_muB": {"cell": -0.72, "Ta108": 0.0, "Cl111": 0.0, "N113": 0.0, "H114": 0.0, "N117": 0.0}, "work_function_eV": 3.71, "dipole_e_Å": 0.75}, {"state": "intermediate 1", "is": "a minimum", "energy_eV": -0.88, "lengths_Å": {"Ta108–N113": 2.22, "N113–H114": 1.05, "Ta108–Cl111": 4.69, "H114–N117": 4.43, "H114–Cl111": 2.03}}, {"state": "intermediate 2", "is": "a minimum", "energy_eV": -0.88, "lengths_Å": {"Ta108–N113": 2.21, "N113–H114": 1.05, "Ta108–Cl111": 4.82, "H114–N117": 3.07, "H114–Cl111": 2.05}}, {"state": "saddle 2", "is": "a saddle", "energy_eV": -0.15, "lengths_Å": {"Ta108–N113": 2.01, "N113–H114": 2.41, "Ta108–Cl111": 5.44, "H114–N117": 2.78, "H114–Cl111": 1.29}, "angles_deg": {"H114–N113–Ta108": 159, "Cl111–Ta108–N113": 14}, "imaginary_wavenumber_per_cm": 198, "bonded_neighbours_Å": {"Ta108": "N85 1.88, N113 2.01, Cl109 2.39, Cl110 2.39, Cl112 2.41", "Cl111": "H114 1.29", "N113": "H116 1.01, H115 1.02, Ta108 2.01", "H114": "Cl111 1.29", "N117": "H118 1.02, H120 1.02, H119 1.02"}, "bader_charges_e": {"Ta108": 2.57, "Cl111": -0.32, "N113": -1.3, "H114": 0.32, "N117": -1.09}, "moments_muB": {"cell": 0.54, "Ta108": 0.0, "Cl111": 0.0, "N113": 0.0, "H114": 0.0, "N117": 0.0}, "work_function_eV": 4.2, "dipole_e_Å": 0.51}, {"state": "the path's end", "is": "a minimum", "energy_eV": -1.07, "lengths_Å": {"Ta108–N113": 1.95, "N113–H114": 4.8, "Ta108–Cl111": 5.19, "H114–N117": 1.08, "H114–Cl111": 1.89}, "bonded_neighbours_Å": {"Ta108": "N113 1.95, N85 1.95, N86 2.23, Cl109 2.41, Cl112 2.53, Cl110 2.66", "Cl111": "none", "N113": "H116 1.01, H115 1.01, Ta108 1.95", "H114": "N117 1.08", "N117": "H118 1.01, H120 1.02, H119 1.03, H114 1.08"}, "bader_charges_e": {"Ta108": 2.59, "Cl111": -0.77, "N113": -1.24, "H114": 0.52, "N117": -1.11}, "moments_muB": {"cell": -1.13, "Ta108": -0.01, "Cl111": 0.0, "N113": 0.0, "H114": 0.0, "N117": 0.0}, "work_function_eV": 4.07, "dipole_e_Å": 0.57, "other_bonds_since_the_reactants": "N86–Ta108 formed"}, {"state": "the surface after the step", "is": "a minimum", "lengths_Å": {"Ta108–N113": 1.99}, "stiff_vibrations_per_cm": [1528, 3520, 3626], "bonded_neighbours_Å": {"Ta108": "N85 1.96, N113 1.99, N86 2.35, Cl109 2.42, Cl112 2.44, Cl110 2.52", "N113": "H116 1.01, H115 1.01, Ta108 1.99"}, "bader_charges_e": {"Ta108": 2.6, "N113": -1.25}, "moments_muB": {"cell": -1.22, "Ta108": -0.01, "N113": 0.0}, "work_function_eV": 5.23, "cell's_moment_by_method_muB": {"r²SCAN+rVV10": 1.2, "rev-vdW-DF2": 0.0, "RPBE": 0.0}, "dipole_e_Å": 0.0, "other_bonds_since_the_reactants": "N86–Ta108 formed"}, {"state": "the leaving gas", "is": "a molecule of NH₄Cl", "lengths_Å": {"H114–N117": 1.58, "H114–Cl111": 1.38}, "stiff_vibrations_per_cm": [1659, 1659, 1741, 3479, 3604, 3605], "bonded_neighbours_Å": {"Cl111": "H114 1.38", "H114": "Cl111 1.38", "N117": "H120 1.01, H118 1.01, H119 1.01"}, "bader_charges_e": {"Cl111": -0.55, "H114": 0.42, "N117": -1.05}, "homo_lumo_gap_eV": {"r²SCAN+rVV10": 6.22}}]}, "structures": {"about": "Positions in Å of the reacting groups and the atoms that hold them, with the vacuum along +z. The slab is periodic in its plane, so two bonded atoms may be printed a cell apart. The minima and saddles are r²SCAN+rVV10's.", "the path's start": "N85 -1.71 5.85 16.21; N86 -1.69 8.83 15.87; Ta108 -1.72 5.81 18.09; Cl109 -0.06 4.19 18.73; Cl110 -3.41 7.37 18.75; Cl111 -3.27 4.07 18.71; Cl112 -0.16 7.53 18.72; N113 -1.71 5.84 20.64; H114 -2.49 5.30 21.00; H115 -0.85 5.44 21.00; H116 -1.79 6.79 20.98; N117 -1.63 0.71 18.83; H118 -1.58 1.70 19.05; H119 -2.49 0.35 19.24; H120 -0.86 0.25 19.30", "saddle 1": "N85 -1.73 5.80 16.15; N86 -1.69 8.84 15.88; Ta108 -1.59 5.92 18.02; Cl109 -0.36 3.98 18.58; Cl110 -3.32 7.40 18.65; Cl111 -3.97 3.25 18.71; Cl112 0.00 7.38 18.82; N113 -2.27 5.27 20.18; H114 -2.94 4.50 20.02; H115 -1.50 4.92 20.73; H116 -2.74 6.01 20.69; N117 -1.79 0.54 18.80; H118 -2.44 1.33 18.87; H119 -2.17 -0.20 19.38; H120 -0.92 0.83 19.23", "saddle 2": "N85 -1.69 5.84 16.07; N86 -1.69 8.82 15.87; Ta108 -1.74 5.94 17.94; Cl109 -0.58 3.99 18.69; Cl110 -2.97 7.82 18.75; Cl111 -6.79 4.27 19.08; Cl112 0.13 7.12 18.89; N113 -3.38 4.96 18.57; H114 -5.62 4.08 18.56; H115 -3.38 3.94 18.68; H116 -3.93 5.39 19.30; N117 -4.07 1.89 19.28; H118 -4.61 2.21 20.07; H119 -4.45 0.97 19.05; H120 -3.13 1.72 19.63", "the path's end": "N85 -1.69 5.89 15.94; N86 -1.65 8.68 16.04; Ta108 -1.63 7.02 17.54; Cl109 -0.17 5.42 18.58; Cl110 -3.27 8.84 18.57; Cl111 -5.93 4.37 18.74; Cl112 0.02 8.55 18.70; N113 -3.04 6.06 18.48; H114 -6.38 2.87 19.78; H115 -3.00 5.06 18.56; H116 -3.88 6.41 18.93; N117 -6.60 1.96 20.32; H118 -6.81 2.15 21.29; H119 -7.39 1.47 19.86; H120 -5.81 1.32 20.22"}, "notes_on_the_results": {"doubts": ["At saddle 2 none of the step's own bonds is clearly forming or breaking: each is either well beyond a bond's length or little changed by the unstable mode, in which H114 moves most. So it's either a very loose saddle or that of another motion on the way, such as a group's turning. Values that rest on it are this path's, and a better path may lie lower.", "The program warned of the electronic state or energy of the surface before the step (unconfirmed state).", "The program warned of the electronic state or energy of the path's start (unconfirmed state).", "The program warned of the electronic state or energy of saddle 1 (unconfirmed state).", "The single point of the path's end has a force of 0.17 eV/Å, where the run that made its structure had 0.02.", "The program warned of the electronic state or energy of the path's end (changed order, changed spin, unconfirmed state).", "The program warned of the electronic state or energy of the surface after the step (unconfirmed state)."]}, "run_times": ["search for the lowest product with the learned potential PET-MAD and D3(BJ), 2 runs (114 to 120 atoms): 315 to 321 s each on 16 vCPUs (AMD EPYC).", "first guesses at the step's saddles with the learned potential PET-MAD and D3(BJ), 3 runs (114 to 120 atoms): 328 to 381 s each on 16 vCPUs (AMD EPYC).", "relaxations with a learned potential, and not DFT, 4 runs (112 to 120 atoms): 29 to 52 s each on one shared H100.", "checks of the proposed structures with the learned potential PET-MAD and D3(BJ), 4 runs (114 to 120 atoms): 18 to 262 s each on 8 vCPUs (AMD EPYC, Intel Xeon).", "r²SCAN+rVV10 relaxation in our DFT code, with the learned potential PET-MAD choosing the steps, 5 runs (108 to 112 atoms): 125 to 5,513 s each on 16 vCPUs (AMD EPYC).", "r²SCAN+rVV10 single point in our DFT code, with a search for lower electronic states, 5 runs (108 to 112 atoms): 4,977 to 8,436 s each on 16 vCPUs (AMD EPYC, Intel Xeon).", "r²SCAN+rVV10 relaxation of a molecule in our DFT code, with the learned potential PET-MAD choosing the steps, 4 runs (4 to 6 atoms): 14 to 47 s each on 8 vCPUs (AMD EPYC, Intel Xeon).", "r²SCAN+rVV10 single point of a molecule in our DFT code, with a search for lower electronic states, 4 runs (4 to 6 atoms): 14 to 46 s each on 8 vCPUs (AMD EPYC, Intel Xeon).", "search for the step's paths with the learned potential PET-MAD and D3(BJ), 2 runs (120 atoms): 3,818 to 6,691 s each on 16 vCPUs (AMD EPYC, Intel Xeon).", "searches for saddles and their ends with a learned potential, and not DFT, 6 runs (120 atoms): 20 to 495 s each on one shared H100.", "turning groups about their bonds, with no energies, 2 runs: 3 to 4 s each on 4 vCPUs (AMD EPYC).", "r²SCAN+rVV10 relaxation in our DFT code, with the learned potential PET-MAD choosing the steps, 16 runs (112 to 120 atoms): 1,839 to 7,749 s each on 32 vCPUs (AMD EPYC, Intel Xeon).", "r²SCAN+rVV10 single point in our DFT code, with a search for lower electronic states, 22 runs (112 to 120 atoms): 2,476 to 9,034 s each on 32 vCPUs (AMD EPYC, AMD EPYC 9755, Intel Xeon, Intel Xeon 6975P-C).", "r²SCAN+rVV10 search for saddles and their ends in our DFT code, with the learned potential PET-MAD choosing the steps, 2 runs (120 atoms): 37,852 to 54,171 s each on 32 vCPUs (AMD EPYC, Intel Xeon).", "rev-vdW-DF2 single point of a molecule in our DFT code, with a search for lower electronic states, 3 runs (4 to 6 atoms): 11 to 17 s each on 8 vCPUs (AMD EPYC, AMD EPYC 9755).", "RPBE single point of a molecule in our DFT code, with a search for lower electronic states, 3 runs (4 to 6 atoms): 7 to 18 s each on 8 vCPUs (AMD EPYC, Intel Xeon).", "rev-vdW-DF2 single point in our DFT code, with a search for lower electronic states, 5 runs (112 to 120 atoms): 301 to 679 s each on 32 vCPUs (AMD EPYC, AMD EPYC 9755, Intel Xeon).", "RPBE single point in our DFT code, with a search for lower electronic states, 5 runs (112 to 120 atoms): 481 to 2,222 s each on 32 vCPUs (AMD EPYC, AMD EPYC 9755, Intel Xeon).", "r²SCAN+rVV10 force constants by finite differences in our DFT code, 9 runs (112 to 120 atoms): 3,435 to 11,851 s each on 32 vCPUs (AMD EPYC, AMD EPYC 9755, Intel Xeon).", "r²SCAN+rVV10 force constants by finite differences in our DFT code, 3 runs (4 to 6 atoms): 47 to 142 s each on 8 vCPUs (AMD EPYC, AMD EPYC 9755).", "rev-vdW-DF2 single points on 5 structures in our DFT code, with a search for lower electronic states (120 atoms): 3,525 s on 32 vCPUs (AMD EPYC 9755).", "RPBE single points on 5 structures in our DFT code, with a search for lower electronic states (120 atoms): 3,237 s on 32 vCPUs (AMD EPYC)."]}